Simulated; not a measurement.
{"formula": "Fe2Ir3Zn", "space_group": "P4/mmm", "property": "orbital make-up of the electronic states", "method": {"name": "r²SCAN, with Löwdin's projections of the states", "program": "our DFT code", "known_error": "In our tests on 61 crystals, our DFT code and VASP agreed within 0.05 eV on a centre and 1 point on a share nine times in ten, but another choice of orbitals often changes a share by 10 to 60% of itself, and typically moves a centre by 0.1 eV, or by 0.3 for an early metal's d and 0.7 for a metal's p."}, "notes": ["Our DFT code projects the states on free atoms' orbitals, made orthogonal by Löwdin's method, and our own script averages over energy, so counts and shares are approximate.", "A shell's centre is the mean energy of the middle 80% of its filled states, over all its element's atoms, and its marks are the means around their 10% and 90% points. Its count includes its share of the bonds, so a formally empty shell has one too.", "In our tests against measurement (in arXiv:1505.05245 and arXiv:2007.11150), r²SCAN put the d states of Zn and Cd 1.6 to 3.2 eV too high.", "Energies are from the Fermi level, and states are counted down to −12 eV, or −17 for Zn 3d. A shell may have gaps between its marks, so its centre is a mean and needn't be a level. Weight in a distant band can pull a mark far out, and the centre too.", "Densities of states are of both spins, and are converged to about 5%, except beside narrow peaks and in dips. Those at the Fermi level are averaged over about 0.1 eV, so beside a steep edge they take in its tail.", "The rest of the states lies in shells that aren't named, such as most elements' outer s, or in no orbital, as between the atoms. Most metals' empty p shells aren't projected on, so their neighbours' counts and shares take in part of that weight.", "These states are calculated without spin–orbit coupling, which would split Ir 5d.", "The remaining notes are on the crystal's structure and ground state.", "r²SCAN puts the magnetic metals Cr, Fe and Co too low in energy beside many of their compounds, so one that has been made can seem unstable, most of all where that element is among its competing phases.", "The magnetic orders were compared without spin–orbit coupling, which is strong on Ir, and can change which is lowest.", "r²SCAN can give a metal moments that are too large, or that the real one lacks, and can choose the wrong order."], "caution": "The crystal's structure or ground state is in some doubt; see the notes after the results.", "values": {"filled_shells": {"Fe 3d": {"electrons_per_atom": 6.4, "centre_eV": -4.08, "lower_mark_eV": -6.0, "upper_mark_eV": -1.6}, "Ir 5d": {"electrons_per_atom": 8.2, "centre_eV": -3.16, "lower_mark_eV": -6.0, "upper_mark_eV": -1.0}, "Zn 3d": {"electrons_per_atom": 10.0, "centre_eV": -7.27, "lower_mark_eV": -7.7, "upper_mark_eV": -5.9}}, "states_at_the_fermi_level_per_eV_per_atom": 0.34, "mean_states_per_eV_per_atom_in_ranges_from_the_fermi_level": {"−1.5 to 0 eV": 0.71, "−0.3 to 0 eV": 0.25, "0 to 0.3 eV": 0.41, "0 to 1.5 eV": 0.82}, "shares_at_the_fermi_level_percent": {"Ir 5d": 45, "Fe 3d": 40, "Zn 3d": 1, "the rest": 14}, "states_at_the_fermi_level_per_eV_per_atom_of_its_element": {"Fe 3d": 0.41, "Ir 5d": 0.3, "Zn 3d": 0.01}}, "structure": {"cell": {"a": 3.015, "c": 8.966}, "sites": [["Fe", "2g", 0, 0, 0.17], ["Ir", "1c", 0.5, 0.5, 0], ["Ir", "2h", 0.5, 0.5, 0.3292], ["Zn", "1b", 0, 0, 0.5]], "relaxed_in": "r²SCAN", "starting_structure": "a calculated one from the Alexandria database"}, "ground_state": {"method": "r²SCAN", "program": "our DFT code", "energy_above_hull_meV_per_atom": 20, "magnetic_order": "ferromagnetic"}, "notes_on_the_results": {"notes": ["Within 1.5 eV of the Fermi level the density of states, per eV and atom and averaged over about 0.1 eV, is highest (1.49) at +1.15 eV. Within 1.5 eV of the Fermi level it is lowest (0.23) at −0.20 eV.", "The remaining notes are on the crystal's structure and ground state.", "The crystal's relaxation moved far from the starting structure."]}, "run_times": {"this_property": ["Our DFT code, r²SCAN single point with density of states (6 atoms, 576 k-points, 3,872-point k-mesh for the density of states, spin-polarised): 28 s on 16 vCPUs (AMD EPYC)."]}}